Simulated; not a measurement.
{"fragment": "Hhfac", "formula": "C5H2O2F6", "abbreviations": {"Hhfac": "hexafluoroacetylacetone (enol), C5H2O2F6"}, "face": "θ-CuAl₂(101)", "about": "Part of a network of reactions for the thermal atomic layer deposition of CuAl2 on itself. The slab was cut from the crystal at rev-vdW-DF2's lattice (a = 6.044, c = 4.870 Å), and is 6.3 Å thick, with its lowest 42% of atoms held and Al and Cu outermost. In rev-vdW-DF2 its surface energy is 20% above that of the lowest face that was tried, (001), at chemical potentials midway between those of the film's equilibria with its two neighbouring solids. In rev-vdW-DF2's tests of this slab with Cl, CO and an adatom, a finer k-mesh than the energies' moved an energy of adsorption by up to 0.03 eV (2.5%), a wider cell (where the site was the same) by 0.01 eV (1.1%), and more held layers by 0.11 eV (10.4%), where the percentages are of those energies' mean size. By rev-vdW-DF2's static energies this ending would take up more Al even at the film's Al-poor limit, so a lone fragment here binds to a face that would probably be partly covered. The film is taken to be this form of the crystal, though it may grow in another, or be amorphous.", "method": "Plane-wave PAW DFT. rev-vdW-DF2 made the structures and vibrations, from starts that learned potentials proposed, and r²SCAN+rVV10, optB88-vdW and RPBE are single points on those structures. optB88-vdW is close kin to rev-vdW-DF2, so their agreement shows little, and RPBE has no dispersion, so it binds large fragments too weakly. A star marks what is adsorbed. Each fragment is alone in its cell on a clean face, where a film that grows is crowded and rough. Energies are electronic, with no zero-point energy unless they say so. The slab is Al64Cu32, with its lowest 40 atoms held, in a cell of 1.88 nm² by 25 Å, with a dipole correction. Its k-mesh is 2×2 shifted for structures and 2×2 shifted for energies, which are extrapolated from a Gaussian smearing of 0.2 eV. Each energy had a search for lower electronic states. rev-vdW-DF2's also tested for a magnet, and the other methods have spin only where it found one. Free molecules and solids were relaxed in rev-vdW-DF2 too, in cells and meshes of their own, and each method has one cutoff for them and the slab. Atoms count as bonded within 1.22 times the sum of their covalent radii plus 0.1 Å, and hollows of different stacking aren't told apart. Wavenumbers are with the slab held still, so by the reduced mass the stretch of a bond to one of its atoms is too low, by up to about half where that atom is much the lighter.", "search": "The learned potential PET-MAD relaxed 112 starts, which were made by docking it at random sites. It then tried 96 changes to the lowest. Another learned potential relaxed 144 more starts. DFT relaxed 4 of the proposed structures.", "known_errors": ["Against 9 binding energies of H, O and small molecules on Ru, Rh and Ir, derived from measurements, the mean absolute error was 0.33 eV (29% of the mean size) in rev-vdW-DF2, 0.49 (43%) in r²SCAN+rVV10, 0.33 (29%) in optB88-vdW and 0.29 (25%) in RPBE. In rev-vdW-DF2, all of them were too strong. RPBE's error is mostly that of NH₃ and two alkanes, which it binds too weakly or not at all. In rev-vdW-DF2, 7 differences between them of over 0.2 eV (0.61 on average) were 25% off, and 100% had the right sign. So rev-vdW-DF2 missed our pass mark (0.2 eV and 25%, with differences under 50% off and 85% right in sign). Trends between faces are barely tested. No measured case had a halogen, a precursor or a large ligand, or was on Mo or a compound.", "A random 75 early fragments were searched again, about three times as hard and from another seed. In rev-vdW-DF2 that found a state over 0.1 eV lower (3% of a mean formation energy) in 6 of them, by at most 0.8 eV. The larger ones among them had had about 50 to 65 starts on PET-MAD, where later ones have 112."], "first_starts_that_became_something_else_on_PET-MAD": {"CF2C(O)CHC(CF3)OH* + F*": 10, "CF3C(O)CHC(CF2)OH* + F*": 6, "CF2C(O)CHC(CF2)OH* + 2 F*": 2, "CFC(O)CHC(CF3)OH* + 2 F*": 1, "others": 2}, "adsorption_energy_eV": {"reaction": "Hhfac(g) → Hhfac*", "rev-vdW-DF2": -1.86, "r²SCAN+rVV10": -2.3, "optB88-vdW": -2.05, "RPBE": -0.43, "range": "1.87 eV, 113% of their mean size (0.44 eV without RPBE)", "signs": "agree"}, "formation_energy_eV": {"reaction": "2 H2O(g) + 5 CH4(g) + 6 HF(g) → Hhfac* + 14 H2(g)", "rev-vdW-DF2": 7.89, "r²SCAN+rVV10": 8.27, "optB88-vdW": 7.49, "RPBE": 10.9, "range": "3.41 eV, 39% of their mean size (0.78 eV without RPBE)", "signs": "agree"}, "desorption": {"about": "Whole, by detailed balance with an ideal gas, assuming that every collision sticks with no barrier, on 15 sites a nm². It may react sooner. The adsorbate's atoms vibrate harmonically on a rigid slab, with imaginary modes and those under 50 cm⁻¹ raised to that, which understates the entropy of what is loosely bound.", "°C": [200, 300, 400], "rev-vdW-DF2_zero_point_change_on_adsorbing_eV": -0.03, "free_energy_of_adsorption_at_10_Pa_eV": {"rev-vdW-DF2": [-0.44, -0.15, 0.14], "r²SCAN+rVV10": [-0.88, -0.59, -0.3], "optB88-vdW": [-0.63, -0.34, -0.05]}, "log10_rate_constant_per_s": {"rev-vdW-DF2": [-0.9, 2.4, 4.7], "r²SCAN+rVV10": [-5.6, -1.4, 1.4], "optB88-vdW": [-3.0, 0.7, 3.3], "range": [4.7, 3.8, 3.3]}, "unbound_at_this_structure_or_too_weakly_bound_for_a_rate_in": ["RPBE"]}, "in_rev-vdW-DF2": {"bonded": "O to 1 Al (×2); C to 1 Cu", "bonds_to_the_slab_Å": {"O1–Al(s)": [1.77], "C5–Cu(s)": [2.04], "O6–Al(s)": [1.9]}, "own_bonds_Å": {"O1–C2": 1.33, "C2–C3": 1.35, "C3–C5": 1.49, "C5–O6": 1.51, "C5–C8": 1.52, "C8–F9": 1.36, "C8–F10": 1.38, "C8–F11": 1.34, "C2–C12": 1.52, "C12–F13": 1.35, "C12–F14": 1.36, "C12–F15": 1.36}, "bader_charge_e": -1.55, "bader_charges_e": {"O1": -1.36, "C2": 0.64, "C3": -0.03, "C5": 0.18, "O6": -1.22, "C8": 1.69, "F9": -0.66, "F10": -0.62, "F11": -0.64, "C12": 1.73, "F13": -0.63, "F14": -0.64, "F15": -0.62}, "work_function_eV": {"clean": 4.58, "with_it": 4.72}, "d_band_centre_of_the_bonded_atoms_when_clean_eV": -3.3, "largest_move_of_a_slab_atom_Å": 0.27, "wavenumbers_cm-1": "25 36 43 55 59 69 90 121 144 185 227 241 275 288 331 345 375 411 452 482 495 505 547 562 621 666 670 685 750 775 839 890 1014 1030 1060 1092 1113 1131 1185 1194 1241 1351 1620 3066 3478", "poses_and_their_eV_above_it_on_the_structures_mesh": [["O to 1 Al (×2); C to 1 Cu", 0.0], ["O to 1 Al (×2); C to 1 Al", 0.14], ["O to 1 Al (×2); C to 1 Cu; C to 1 Al", 0.24]], "structure_Å": "O1 0.00 0.00 1.59; C2 0.57 0.93 2.36; C3 0.29 2.25 2.42; H4 0.88 2.85 3.12; C5 -0.81 2.94 1.69; O6 -0.48 4.41 1.64; H7 -0.51 4.87 2.51; C8 -2.09 2.88 2.51; F9 -3.12 3.57 1.94; F10 -1.92 3.45 3.75; F11 -2.50 1.61 2.70; C12 1.61 0.32 3.29; F13 2.31 1.26 3.98; F14 2.51 -0.42 2.60; F15 1.02 -0.50 4.19; Al(s) -0.61 0.02 -0.07; Cu(s) -1.05 2.45 -0.28; Al(s) -0.88 5.11 -0.09"}, "run_times": ["a search for a fragment's poses with the learned potential PET-MAD (111 atoms): 1,653 s on 16 vCPUs (Intel Xeon).", "relaxations with a learned potential, and not DFT (111 atoms): 42 s on one shared H100.", "rev-vdW-DF2 relaxation of a slab, 5 runs (96 to 111 atoms): 142 to 509 s each on 16 vCPUs (AMD EPYC, Intel Xeon).", "rev-vdW-DF2 single point on a slab, with a search for lower electronic states, 3 runs (96 to 111 atoms): 40 to 200 s each on 16 vCPUs (AMD EPYC, Intel Xeon).", "r²SCAN+rVV10 single point on a slab, with a search for lower electronic states, 2 runs (96 to 111 atoms): 136 to 151 s each on 16 vCPUs (AMD EPYC, Intel Xeon).", "optB88-vdW single point on a slab, with a search for lower electronic states, 2 runs (96 to 111 atoms): 31 to 44 s each on 16 vCPUs (AMD EPYC).", "RPBE single point on a slab, with a search for lower electronic states, 2 runs (96 to 111 atoms): 27 to 32 s each on 16 vCPUs (AMD EPYC).", "rev-vdW-DF2 force constants of an adsorbate by finite differences in the DFT code, 3 runs (111 atoms): 931 to 1,666 s each on 16 vCPUs (AMD EPYC, Intel Xeon)."]}